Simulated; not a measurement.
{"formula": "Ag2MgScF7", "space_group": "Imm2", "property": "relaxed structure and formation energy", "method": {"name": "r²SCAN", "program": "dft", "known_error": "On oxides and halides in our tests, it missed measured formation enthalpies by 0.07 eV per atom and volumes by 1% on average. Its competing phases and elements may have used any of our builds. Put on one zero, their energies agreed within 0.13 meV per atom in nine of ten, but about one magnetic run in fifty ended in another state."}, "notes": ["A learned potential took the relaxation's first steps, and DFT finished it. No distortion of lower symmetry was looked for, except any that an order of spins or orbitals brings, so the crystal may be unstable against one.", "The hull is built from a list of measured and predicted phases of these elements, in the same method. Most of those were relaxed by a learned potential and then loosely by DFT, which in a few left the potential's cell as it was.", "In our tests the cohesive energies of 22 transition metals missed by 0.4 eV per atom on average, and a compound carries its elements' errors in proportion.", "A label such as Ag1 counts that element's sites, in the structure's order.", "Our list of phases has no other structure of this formula, so none was compared.", "r²SCAN puts Cu's and Ag's filled d levels too high, so such a compound's gap is typically 1 to 2 eV too narrow, and can close."], "structure": {"cell": {"a": 7.408, "b": 10.487, "c": 7.779}, "sites": [["Ag", "4c", 0.2431, 0, 0], ["Ag", "4d", 0, 0.2632, 0.2132], ["Mg", "4c", 0.2483, 0, 0.4644], ["Sc", "4d", 0, 0.2482, 0.7166], ["F", "2a", 0, 0, 0.3841], ["F", "2b", 0, 0.5, 0.0402], ["F", "4d", 0, 0.1535, 0.9452], ["F", "4d", 0, 0.349, 0.4921], ["F", "8e", 0.1983, 0.1325, 0.6393], ["F", "8e", 0.1995, 0.3674, 0.7884]], "relaxed_in": "r²SCAN", "before_relaxation": {"source": "a calculated one from the Materials Cloud three-dimensional crystals database, as copied in the data set Massive Atomic Diversity", "space_group": "Imm2", "cell": {"a": 7.399, "b": 10.509, "c": 7.756}, "sites": [["Ag", "4c", 0.2404, 0, 0], ["Ag", "4d", 0, 0.27, 0.2007], ["Mg", "4c", 0.2477, 0, 0.454], ["Sc", "4d", 0, 0.2479, 0.7066], ["F", "2a", 0, 0, 0.372], ["F", "2b", 0, 0.5, 0.0319], ["F", "4d", 0, 0.1542, 0.9375], ["F", "4d", 0, 0.3494, 0.4816], ["F", "8e", 0.1978, 0.1328, 0.6294], ["F", "8e", 0.199, 0.3671, 0.7778]]}}, "values": {"formation_energy_eV_per_atom": -3.016, "energy_above_hull_meV_per_atom": 8, "cohesive_energy_eV_per_atom": 4.62, "band_gap_eV": 2.51, "gap_is_direct": false, "least_direct_gap_eV": 2.6, "density_g_per_cm3": 4.59, "volume_Å3_per_atom": 13.73, "magnetic_order": "none", "dimensions_of_bonding": 3, "is_polar": true, "nearest_neighbours_Å": {"Mg–F": 1.94, "Sc–F": 2.0, "Ag–F": 2.35}, "neighbours": {"Ag1": "6 F (2 at 2.45, 2 at 2.48 and 2 at 2.67 Å) [distorted AgF₆ trigonal prism; 2 more F at 3.15 Å]", "Ag2": "7 F at 2.35 to 2.82 Å [1 more F at 3.06 Å]", "Mg": "6 F at 1.94 to 1.99 Å [MgF₆ octahedron]", "Sc": "6 F (2 at 2.00, 2 at 2.01 and 2 at 2.04 Å) [ScF₆ octahedron, angles 85 to 95°]", "F1": "2 Mg at 1.94 Å (143° apart)", "F2": "2 Mg at 1.96 Å (145° apart) and 2 Ag at 2.82 Å", "F3 and F4": "1 Sc at 2.04 Å and 3 Ag at 2.35 to 2.48 Å", "F5": "1 Mg at 1.98 Å, 1 Sc at 2.00 Å and 1 Ag at 2.55 Å", "F6": "1 Mg at 1.99 Å, 1 Sc at 2.01 Å and 2 Ag at 2.67 and 2.68 Å"}, "shortest_distances_of_other_pairs_Å": {"Ag–Ag": 3.6, "Ag–Mg": 3.61, "Ag–Sc": 3.67, "Mg–Mg": 3.68, "Mg–Sc": 3.74}, "lowest_mixture_of_other_formulas": [{"formula": "AgMgF3", "space_group": "R-3c", "share_of_atoms": 0.455, "formation_energy_eV_per_atom": -2.775, "structure_is_from": "the Materials Project"}, {"formula": "Ag2ScF5", "space_group": "Pnma", "share_of_atoms": 0.364, "formation_energy_eV_per_atom": -2.72, "structure_is_by_analogy": true}, {"formula": "ScF3", "space_group": "Pm-3m", "share_of_atoms": 0.182, "formation_energy_eV_per_atom": -4.256, "structure_is_from": "the Materials Project"}], "energy_above_that_mixture_meV_per_atom": 8}, "notes_on_the_results": {"notes": ["Through its 6 F, Ag1 shares edges with 4 Ag, 1 Mg and 2 Sc, and corners with 2 Ag (Ag–F–Ag 106°) and 2 Sc. Through its 7 F, Ag2 shares edges with 2 Ag, 2 Mg and 2 Sc, and corners with 3 Ag, 2 Mg and 2 Sc. Through its 6 F, Mg shares edges with 3 Ag, and corners with 2 Ag, 2 Mg (Mg–F–Mg 143 to 145°) and 4 Sc. Through its 6 F, Sc shares edges with 4 Ag, and corners with 4 Ag and 4 Mg.", "The formation energy is relative to fcc Ag, hcp Mg, hcp Sc (ferromagnetic in r²SCAN, unlike the real metal; the moments lower that metal by about 40 meV per Sc atom) and F₂ molecules.", "No moments survive from a start with parallel spins.", "The band gap is indirect, from the zone-boundary point k = (0.5, 0, 0.5) to Γ. The least direct gap lies at Γ. Here k is in the reciprocal axes of the conventional cell."]}, "run_times": {"relaxation_and_ground_state": ["The learned potential PET-MAD, first guess at the structure, which DFT may not use (22 atoms): 9 s on 4 vCPUs (Intel Xeon).", "r²SCAN single point, 2 runs (22 atoms): 22 s (3×3×3 k-mesh, spin-polarised) and 29 s (5×5×5 k-mesh) on 4 vCPUs (AMD EPYC).", "r²SCAN relaxation (22 atoms, 3×3×3 k-mesh, 5 steps): 22 s on 4 vCPUs (AMD EPYC).", "r²SCAN single point with band energies (22 atoms, 3×3×3 k-mesh, bands at 55 k-points): 12 s on 16 vCPUs (AMD EPYC).", "r²SCAN single point with band energies (22 atoms, 3×3×3 k-mesh, bands at 9 k-points): 18 s on 4 vCPUs (AMD EPYC).", "Together these used 9.9 vCPU-minutes."]}}